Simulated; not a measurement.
{"formula": "V13Mn3", "space_group": "Amm2", "property": "Bader charges", "method": {"name": "r²SCAN, with Bader's analysis of the density", "program": "our DFT code", "known_error": "In our tests on over 100 crystals, our DFT code's and VASP's mean charges of an element differed by 0.01 e in the median, and by about 0.3 e at most, in perchlorates, where our DFT code's match a calculation with all the electrons."}, "notes": ["Sites are numbered by element in the order of the structure's list, and are given only where an element's atoms differ by 0.05 e or more.", "A Bader charge is not an oxidation state: in a salt it's usually smaller, and in an alloy it also counts how the atoms share the space.", "Our own script averages the atoms' charges, and gives any maximum of the density on a bond between two like atoms of a non-metal or metalloid to those atoms.", "Electrons between the atoms, as in an electride, count as an atom's unless the density has a maximum there.", "The remaining notes are on the crystal's structure and ground state.", "r²SCAN can give a metal moments that are too large, or that the real one lacks, and can choose the wrong order."], "values": {"mean_charges_e": {"V": 0.18, "Mn": -0.76}, "charges_of_unlike_sites_e": {"V1": 0.16, "V2": 0.25, "V3": 0.17, "V4": 0.08, "V5": 0.18, "V6": 0.24, "V7": 0.17}, "mean_basin_volumes_Å3": {"V": 12.5, "Mn": 14.8}}, "structure": {"cell": {"a": 5.888, "b": 8.376, "c": 8.395}, "sites": [["V", "2a", 0, 0, -0.0023], ["V", "2a", 0, 0, 0.494], ["V", "2b", 0.5, 0, 0], ["V", "4c", 0.2507, 0, 0.7459], ["V", "4d", 0, 0.2476, 0.2457], ["V", "4e", 0.5, 0.2456, 0.2479], ["V", "8f", 0.251, 0.2483, 0.4967], ["Mn", "2b", 0.5, 0, 0.4965], ["Mn", "4c", 0.2489, 0, 0.2473]], "relaxed_in": "r²SCAN", "starting_structure": "a calculated one from the Alexandria database"}, "ground_state": {"method": "r²SCAN", "program": "our DFT code", "energy_above_hull_meV_per_atom": 30, "magnetic_order": "antiferromagnetic"}, "run_times": {"this_property": ["Our DFT code, r²SCAN single point with Bader charges (32 atoms, 210 k-points, spin-polarised): 3.3 min on 16 vCPUs (AMD EPYC)."]}}